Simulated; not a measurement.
{"formula": "Ru2MnGe", "space_group": "Fm-3m", "property": "surface energy and work function", "of": {"face": "(1 1 0)", "termination": "Ru2MnGe, with Ru2MnGe at 2.11 Å beneath it as cut"}, "method": {"name": "r²SCAN on a slab", "program": "dft", "known_error": "In our r²SCAN tests on four faces of Fe and Ni, work functions were 0.25 to 1.0 eV too low, and Fe's mean surface energy matched measurement; other magnets' are untested."}, "notes": ["Those differ slightly, which adds to the error of any difference between the runs, and can by itself fail a check.", "The slab was started in the crystal's magnetic order, and no other was tried at the face.", "The surface stress is rough: in our test on one face of a metal, it went from 0.8 to 1.9 N/m with the mesh and the thickness.", "The moments are sizes, for each element's outermost atoms, however deep those lie. Each is within a sphere whose radius is about 0.4 of its atom's shortest bond, so a change in that bond at the face changes the value by that alone.", "The cut breaks 15.9 Mn–Ge (2.99 Å), 15.9 Ru–Ge (2.58 Å), 15.9 Ru–Mn (2.59 Å) and 15.9 Ru–Ru (2.97 to 3.00 Å) bonds per nm², for the two new faces together.", "The slab is bare and stoichiometric. A learned potential (PET-OMat) chose its cut and starting positions, from which r²SCAN relaxed it. A reconstruction may have been missed, and no other thickness was tried.", "The remaining notes are on the crystal's structure and ground state.", "r²SCAN can give a metal moments that are too large, or that the real one lacks, and can choose the wrong order."], "caution": "The crystal's structure or ground state is in some doubt; see the notes after the results.", "structure": {"cell": {"a": 5.971}, "sites": [["Ru", "8c", 0.25, 0.25, 0.25], ["Mn", "4a", 0, 0, 0], ["Ge", "4b", 0.5, 0.5, 0.5]], "relaxed_in": "r²SCAN", "starting_structure": "a calculated one from the Materials Cloud three-dimensional crystals database, as copied in the data set Massive Atomic Diversity", "slab": {"atoms": 40, "thickness_A": 10.6, "surface_cell": {"a": 7.31, "b": 7.32, "gamma": 70.5}}}, "values": {"surface_energy_J_per_m2": 2.13, "work_function_eV": 4.57, "tensile_surface_stress_averaged_over_directions_N_per_m": 3.1, "outer_atoms_move_out_from_slab_middle_A": {"Ge": 0.05, "Ru": -0.12, "Mn": 0.09}, "moment_within_spheres_of_topmost_atoms_μB": {"Mn": 3.82}, "their_moment_within_spheres_in_the_crystal_μB": {"Mn": 3.37}}, "ground_state": {"method": "r²SCAN", "program": "dft", "energy_above_hull_meV_per_atom": 0, "magnetic_order": "antiferromagnetic"}, "notes_on_the_results": {"notes": ["The remaining notes are on the crystal's structure and ground state.", "In its magnetic order, a distortion shifts atoms by up to 0.01 Å, which is averaged out in the structure that is given."]}, "run_times": {"this_property": ["The learned potential PET-OMat, first guess at the structure, which DFT may not use (8 atoms): 9 s on 4 vCPUs (Intel Xeon).", "The learned potential PET-OMat, screening and relaxations of candidate slabs, 3 runs (at most 96 atoms): from 22 s (1 face) to 65 s (7 faces) on 16 vCPUs, summing to 1.8 min.", "r²SCAN relaxation in a fixed cell, 4 runs (spin-polarised, cell with vacuum): from 32 s (16 atoms, 81 k-points, 5 steps) to 3.0 min (32 atoms, 45 k-points, 6 steps) on 16 vCPUs (AMD EPYC), summing to 6.0 min.", "r²SCAN single point, 7 runs (spin-polarised): from 23 s (8 atoms, 1,690 k-points) to 2.4 min (32 atoms, 104 k-points, cell with vacuum) on 16 vCPUs (AMD EPYC), summing to 11 min.", "r²SCAN single point, 2 runs (spin-polarised, cell with vacuum): 61 s (16 atoms, 169 k-points) and 8.4 min (32 atoms, 104 k-points) on 16 vCPUs (AMD EPYC).", "r²SCAN relaxation in a fixed cell (32 atoms, 45 k-points, spin-polarised, cell with vacuum, 4 steps): 11 min on 16 vCPUs (AMD EPYC).", "Together these used 10 vCPU-hours.", "These runs were for 5 cuts of its faces together."]}}